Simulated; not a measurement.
{"formula": "Na2PdCl4", "space_group": "P4/ncc", "property": "spin–orbit splittings at the band edges", "method": {"name": "r²SCAN with spin–orbit coupling", "program": "our DFT code", "known_error": "In our tests on 11 semiconductors with no atom heavier than tellurium, r²SCAN's split-off energies were typically 5% under the measured ones (in Carrier and Wei, arXiv:cond-mat/0403409), while its gaps are usually too narrow, and its spin splittings have had only one test against measurement (Sakano et al., arXiv:1205.3005)."}, "notes": ["The bands, and so the gap, were made self-consistent with spin–orbit coupling, with no atom moved.", "The crystal has an inversion, which with time reversal keeps every level twofold, so no band's spins are split.", "Coordinates of k are in the reciprocal axes of the conventional cell.", "The remaining notes are on the crystal's structure and ground state.", "In our tests on compounds of Rh, Ir, Pd, Pt or Au with oxygen or a halogen, the gap in r²SCAN was typically 30 to 50% narrower than HSE06's, which may itself be too wide."], "caution": "The crystal's structure or ground state is in some doubt; see the notes after the results.", "structure": {"origin_choice": 2, "cell": {"a": 9.597, "c": 7.437}, "sites": [["Na", "8f", 0.0571, 0.9429, 0.25], ["Pd", "4c", 0.25, 0.25, 0.0663], ["Cl", "16g", 0.0144, 0.1947, 0.0707]], "relaxed_in": "r²SCAN", "starting_structure": "a measured one from the Crystallography Open Database"}, "values": {"r²SCAN_gap_without_the_coupling_eV": 1.46, "r²SCAN_gap_with_the_coupling_eV": 1.43, "valence_top_at": "near k = (0.5, 0.33, 0)", "conduction_bottom_at": "Γ", "valence_spin_splitting_meV": 0, "valence_spin_splitting_coefficient_α_eV_Å": 0, "conduction_spin_splitting_meV": 0, "conduction_spin_splitting_coefficient_α_eV_Å": 0}, "ground_state": {"method": "r²SCAN", "program": "our DFT code", "energy_above_hull_meV_per_atom": 0, "magnetic_order": "none"}, "notes_on_the_results": {"notes": ["Without the coupling, neither edge is a threefold level that lies clear of the other bands, so no split-off energy is given.", "The remaining notes are on the crystal's structure and ground state.", "Only estimates put some other structures of this formula higher, so one may still be lower. They rest on stored DFT results in ABINIT's r²SCAN, shifted by a fit to the scale of our DFT code's r²SCAN. Only the shift depends on structures that a learned potential relaxed."]}, "run_times": {"this_property": ["Our DFT code, r²SCAN+SOC single point with band energies (28 atoms, 3×3×3 k-mesh, with a search for the band edges over many further k-points): 31 s on 16 vCPUs (AMD EPYC)."]}}